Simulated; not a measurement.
{"formula": "Tl4PaU3O12", "space_group": "Im-3m", "property": "magnetic ground state among collinear orders", "method": {"name": "r²SCAN+U (U = 1 eV on uranium)", "program": "dft", "known_error": "On oxides and halides of Ce and uranium we have tested it on only two measured magnets, which are too few to give its error."}, "notes": ["The moments are spins alone, and a site's is that within a sphere whose radius is about 0.4 of its atom's shortest bond.", "The values with spin–orbit coupling rest on a further run, with no atom moved and the spins started along c. All the others leave it out. A small change in an actinide's spin doesn't show that the coupling matters little.", "Few compounds of Pa have been made, so a missing competing phase is likelier than usual.", "The moments on uranium are the spins alone, without the orbital moment, which opposes the spin and is usually as large or larger. The real moments on uranium, and their order, may be quite different, or they may vanish.", "In our tests on UO₂, CeO₂ and CeF₃, the gap in r²SCAN+U was about 1 to 3 eV too narrow (against the measured gaps in Chen and Kaltsoyannis, J. Phys. Chem. C 126, 11426, 2022; Lukens et al., Chemical Science, 2023; and Itoh et al., Journal of Luminescence, 2009).", "With spin–orbit coupling a gap in r²SCAN+U is usually too narrow, so it needn't be nearer the real one than the gap without."], "caution": "Some of these results are doubtful; see the notes after them.", "structure": {"cell": {"a": 8.689}, "sites": [["Tl", "8c", 0.25, 0.25, 0.25], ["Pa", "2a", 0, 0, 0], ["U", "6b", 0, 0.5, 0.5], ["O", "12d", 0.25, 0, 0.5], ["O", "12e", 0.2514, 0, 0]], "relaxed_in": "r²SCAN+U (U = 1 eV on uranium)", "starting_structure": "a calculated one from the Alexandria database"}, "values": {"magnetic_order": "antiferromagnetic", "kind_of_order_is_decided_in_this_method": true, "net_moment_μB_per_formula_unit": 0.0, "site_moments_μB": {"U": [0.93, -0.93]}, "with_spin_orbit": {"sizes_of_spin_moments_μB": {"U": 0.86}}, "without_it_on_the_same_k_points": {"sizes_of_spin_moments_μB": {"U": 0.93}}, "list_of_orders": [{"order": "the ground state's order (spins opposed in all of the U–U pairs at 4.34 Å)", "energy_meV_per_magnetic_atom": -9.9}, {"order": "spins opposed in 2/3 of the U–U pairs at 4.34 Å", "energy_meV_per_magnetic_atom": -6.6}, {"order": "spins opposed in 1/3 of the U–U pairs at 4.34 Å", "energy_meV_per_magnetic_atom": -3.7}, {"order": "parallel spins", "energy_meV_per_magnetic_atom": 0}]}, "ground_state": {"method": "r²SCAN+U", "program": "dft", "energy_above_hull_meV_per_atom": 0}, "notes_on_the_results": {"notes": ["By their coarse meshes of k-points, the list's energies can be several meV off.", "Spins are opposed in all of the U–U pairs at 4.34 Å and in none at 6.14 Å. The spins form alternating (111) layers, 2.5 Å apart. The pairs that O bridges at over 140° are U–O–U at 4.34 Å (180°), all opposed.", "This is the lowest state found from five collinear starts. The list's distances and energies, per U, are from rougher runs with fewer k-points, on the structure relaxed from parallel spins. With the full k-points, and relaxed only where that promised a gain, this state lies 10.0 meV per U below parallel spins. Relaxing this order promised next to no gain, so its structure is the one to which the parallel start relaxed. The list leaves out the state without moments, which lies at +847.", "The electrons with a U may settle in several states, and this is the lowest that a search found in this cell.", "The ground state's band edges weren't searched for again with spin–orbit coupling, so its gap with that may be too wide."]}}